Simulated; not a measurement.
{"title": "Diffusion of Ti through CsCl-type RuSi, by Si vacancies", "series": ["Guests in CsCl-type RuSi, on the Si site", "Ti in silicides, on a non-metal's site"], "method": "Plane-wave PAW DFT in our DFT code, in a neutral periodic cell of the ideal crystal, of fixed size, at 0 K, with no zero-point energy or spin–orbit coupling. The learned potential PET-OMat-S 1.0 proposed starting structures, and gives none of the values. r²SCAN relaxed them with quicker settings: a 2×2×2 k-mesh, a smearing of 0.2 eV, coarser grids, larger cores for a host's late metals, and plane waves that fade out around 390 eV. r²SCAN's energies are single points at those structures, on a 6×6×6 mesh (interpolated from a coarser one) with that cutoff at 450 eV and a search for lower electronic and magnetic states, and are extrapolated from a smearing of 0.1 eV to none. PBEsol, RPBE and optB86b-vdW gave single points on the coarse mesh, with spin only where r²SCAN has moments and with those structures stretched to each one's own lattice, and take r²SCAN's correction for the mesh.", "search": "The potential found 13 forms and tried 65 paths between them. r²SCAN then made 13 relaxations, screened the saddles that could matter by single points, and made 4 climbing-image elastic bands, from bent starts. No saddle's vibrations were calculated. The search allows one vacancy, within 5.3 Å of the guest, and at most one host atom on a wrong site, so it leaves out clusters of vacancies. This is diffusion through the perfect lattice, while in a real film grain boundaries are often much faster.", "definitions": "The migration barrier is the highest saddle of the lowest path found on which the guest can travel without end, over the defect's lowest form. The pair has to travel as a whole, so the vacancy must also get round the guest, or leave it and come back. A binding energy is positive where the two attract. The activation energies are the highest saddle over the lone guest on its site, with and without the cost of making the vacancy, and hold at low temperature while few guests are paired. But where a vacancy costs less than the binding energy, most guests on these sites are paired in equilibrium, so the one with equilibrium vacancies counts from the pair, and equals the migration barrier. Clusters aren't allowed for. A guest that prefers another sort of site has to pay that difference too. A removed host atom goes to a reservoir at either of two limits. Each is where the host meets that pure element (hexagonal close-packed Ru; diamond-cubic Si) or, if that comes first, where the other element's vacancies cost nothing. Each method has its own limits, which are named as in r²SCAN. These are outer bounds, which ignore antisites, the host's other compounds and any that the guest would form. A relaxation volume is by how much the defect would swell a free crystal, and directions are on the conventional cell's three axes.", "known_errors": "Against measurements, the main method's activation energies with equilibrium vacancies, taken at a pure element's chemical potential or midway between the two and not at these records' narrower limits, were 51% off on average (2.25 eV, and at worst 101% too high, for Mo in MoSi₂) for 10 cases in TiC, ZrC, NbC, NiAl, MoSi₂, TiSi₂, CoSi₂ and TiN, and 9 were too high. That misses our mark for the values. The other functionals erred alike. The cell's size and the search's limits explain a part. The rest, which wasn't tested, is probably that real samples are off stoichiometry, and diffuse by clusters of defects or along boundaries. So diffusion in a real film may be many decades faster. The barrier wasn't checked apart from the other terms. In tests, a final mesh 1.6 times as dense moved 9 barriers by 0.01 eV on average (0.4% of their size, and 0.03 eV at most), and 21 vacancies' formation energies by 0.03 eV on average (1.4% of their size, and 0.13 eV at most). Cells of twice the size moved 14 barriers by 0.09 eV on average (3.0% of their size, and 0.39 eV at most), and 12 vacancies' formation energies by 0.07 eV on average (2.3% of their size, and 0.29 eV at most). VASP in our DFT code's place moved 7 barriers by 0.01 eV on average (0.3% of their size, and 0.02 eV at most), and 4 vacancies' formation energies by 0.01 eV on average (0.3% of their size, and 0.02 eV at most). The search can miss a lower path or form. Of 53 routes that a test searched again, twice as hard and with other potentials, 4 ended with a saddle or a resting form over 0.1 eV lower, and 2 with one that much higher, by up to 23% of the barrier. Binding energies are less sure in proportion. The denser mesh moved 7 of them by 0.03 eV on average (9% of their size, and 0.06 eV at most), and the larger cells moved 10 by 0.04 eV (10%, and 0.14 eV at most).", "host": {"name": "CsCl-type RuSi", "structure": "CsCl type", "space_group": "Pm-3m (221)", "r²SCAN lattice constants, Å": [2.914, 2.914, 2.914], "r²SCAN bulk modulus, GPa": 279, "supercell": "108 sites, at least 12.36 Å from their images", "formation energy, eV per atom": {"r²SCAN": -0.65, "PBEsol": -0.71, "RPBE": -0.6, "optB86b-vdW": -0.59}, "r²SCAN mean Bader charges, e": {"Ru": -0.78, "Si": 0.78}, "r²SCAN chemical potentials, in eV from the pure elements'": {"Si-rich": {"Ru": -1.3, "Si": 0.0}}}, "values": {"migration barrier, eV": {"r²SCAN": 4.09, "PBEsol": 3.86, "RPBE": 3.6, "optB86b-vdW": 3.71}, "vacancy's formation energy, eV": {"against pure Si": {"PBEsol": 0.92, "RPBE": 0.47, "optB86b-vdW": 0.6}, "Ru-rich (where Si vacancies cost nothing)": {"r²SCAN": 0.0, "PBEsol": 0.0, "RPBE": 0.0, "optB86b-vdW": 0.0}, "Si-rich": {"PBEsol": 0.92, "RPBE": 0.47, "optB86b-vdW": 0.6}}, "activation energy with equilibrium vacancies, eV": {"Ru-rich (where Si vacancies cost nothing)": {"r²SCAN": 4.09, "PBEsol": 3.86, "RPBE": 3.6, "optB86b-vdW": 3.71}, "Si-rich": {"r²SCAN": 4.31, "PBEsol": 4.68, "RPBE": 3.92, "optB86b-vdW": 4.16}}, "binding energy of the lowest pair, eV": {"r²SCAN": 0.05, "PBEsol": 0.1, "RPBE": 0.15, "optB86b-vdW": 0.15}, "activation energy at a fixed concentration of vacancies, eV": {"r²SCAN": 4.04, "PBEsol": 3.76, "RPBE": 3.45, "optB86b-vdW": 3.56}, "r²SCAN binding energy of a pair 5.05 Å apart, eV": 0.05, "the path's highest hop that moves the guest": {"in which": "the guest moves 2.8 Å", "its top over the lowest pair, eV": {"r²SCAN": 4.09, "PBEsol": 3.86, "RPBE": 3.6, "optB86b-vdW": 3.71}}, "directions": "That barrier is for travel in all three dimensions."}, "rates": {"about": "Each is log₁₀ of a rate in s⁻¹, as ν exp(−E/kT) with that functional's energy. ν is 6.8 THz, the frequency in a sine-shaped well of the limiting hop's r²SCAN height, length and mass. That leaves out the entropy and the number of equivalent hops, which can add two or more decades, and an error of 0.1 eV is 0.75 decades at 400 °C.", "one pair's passages over the highest saddle": {"100 °C": {"r²SCAN": -42.3, "PBEsol": -39.3, "RPBE": -35.8, "optB86b-vdW": -37.3}, "400 °C": {"r²SCAN": -17.8, "PBEsol": -16.1, "RPBE": -14.1, "optB86b-vdW": -15.0}, "800 °C": {"r²SCAN": -6.4, "PBEsol": -5.3, "RPBE": -4.1, "optB86b-vdW": -4.6}}}, "the lowest form, in r²SCAN": {"form": "The guest is on a site of Si, 0.03 Å from its centre. Empty site: Si (5.0 Å from the guest).", "guest's nearest atoms' distances, Å": {"Ru": [2.52, 2.57, 2.57, 2.57, 2.58, 2.58, 2.58, 2.61], "Si": [2.88, 2.88, 2.88, 2.91, 2.91, 2.91]}, "guest's Bader charge, e": 1.49, "guest's Bader volume, Å³": 8.2, "guest's moment, μB": 0.0, "relaxation volume, Å³": -3.0, "atoms around the guest (x y z from it, Å)": "Ru 1.45 -1.46 1.45; Ru 1.47 -1.47 -1.51; Ru 1.47 1.50 1.47; Ru -1.50 -1.47 1.47; Ru -1.50 1.50 1.47; Ru 1.47 1.50 -1.50; Ru -1.50 -1.47 -1.50; Ru -1.50 1.50 -1.51; Si 2.88 0.01 -0.01; Si -0.01 -2.88 -0.01; Si -0.01 0.01 2.88; Si -0.02 2.91 -0.02; Si -0.02 0.02 -2.91; Si -2.91 0.02 -0.02"}, "the highest saddle, in r²SCAN": {"on a hop in which": "the guest moves 2.8 Å", "guest's nearest atoms' distances, Å": {"Ru": [2.32, 2.32, 2.33, 2.34]}, "guest's Bader charge, e": 1.4, "guest's Bader volume, Å³": 9.9, "guest's moment, μB": 0.0, "relaxation volume, Å³": 3.2, "atoms around the guest (x y z from it, Å)": "Ru -1.64 0.00 -1.64; Ru 1.66 0.00 -1.62; Ru -1.61 0.00 1.69; Ru 1.63 0.00 1.68; Si 0.01 -1.46 -2.84; Si 0.01 1.46 -2.84; Si -2.85 -1.45 0.03; Si -2.85 1.45 0.03; Si 2.87 -1.45 0.03; Si 2.87 1.45 0.03; Si 0.01 -1.47 2.91; Si 0.01 1.47 2.91"}, "path": {"about": "Energies here are r²SCAN's with the quicker settings, over form A, which is the lowest with the final ones. These hops can be repeated without end, and each round advances the guest by 1.68 Å along [1 -1 -1] on average.", "forms": {"A": {"energy, eV": 0.0, "form": "The guest is on a site of Si, 0.03 Å from its centre. Empty site: Si (5.0 Å from the guest)."}, "B": {"energy, eV": 0.03, "form": "The guest is on a site of Si, 0.01 Å from its centre. Empty site: Si (4.1 Å from the guest)."}, "C": {"energy, eV": 0.36, "form": "The guest is on a site of Si, 0.06 Å from its centre. Empty site: Si (2.9 Å from the guest)."}}, "hops": [{"from": "A", "to": "B", "in which": "an atom of Si moves 2.74 Å", "top, eV": 1.99}, {"from": "B", "to": "C", "in which": "an atom of Si moves 2.72 Å", "top, eV": 2.08}, {"from": "C", "to": "C", "in which": "the guest moves 2.8 Å", "top, eV": 3.99}, {"from": "C", "to": "B", "in which": "an atom of Si moves 2.72 Å", "top, eV": 2.08}, {"from": "B", "to": "A", "in which": "an atom of Si moves 2.74 Å", "top, eV": 1.99}]}, "run_times": ["r²SCAN relaxation of the perfect supercell, in our DFT code (108 atoms): 90 s on 16 vCPUs (Intel Xeon).", "r²SCAN single points at the full cutoff, on the fine mesh with a search for lower electronic states, and on the coarse mesh, in our DFT code, 7 runs (107 to 108 atoms): 42 to 48 s each on one H100.", "single points in PBEsol, RPBE, optB86b-vdW, in our DFT code, 4 runs (107 to 108 atoms): 11 to 24 s each on one H100.", "relaxations of a reference crystal or molecule in each functional, in our DFT code, 8 runs (2 to 8 atoms): 6 to 13 s each on 8 vCPUs (AMD EPYC).", "a search for forms and paths with the learned potential PET-OMat-S 1.0, which only proposes structures (107 atoms): 580 s on 8 vCPUs (AMD EPYC).", "a stretch of the search for the lowest path, which is many r²SCAN relaxations and elastic bands, in our DFT code (107 atoms): 90 s on one H100.", "a search for single sites' forms with the learned potential PET-OMat-S 1.0, which only proposes structures, 2 runs (107 to 108 atoms): 45 to 144 s each on 4 vCPUs (AMD EPYC, Intel Xeon).", "r²SCAN relaxations of one site, in our DFT code, 2 runs (107 to 108 atoms): 81 to 115 s each on 8 vCPUs (AMD EPYC, AMD EPYC 9755)."]}